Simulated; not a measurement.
{"formula": "Ba8Mn8O21", "space_group": "Pm", "property": "electric field gradients and quadrupole couplings", "method": {"name": "r²SCAN+U (U = 1.7 eV on Mn)", "program": "dft", "known_error": "In our tests on 74 crystals, none a known magnet or with a U, 83 quadrupole couplings lay typically 10% from the measured ones, but small ones can be far off, and in four salts with nearly degenerate d orbitals Fe's Mössbauer splittings were mostly 1.6 to 3 times too large."}, "notes": ["The gradients are for atoms at rest. Vzz is the tensor's principal value of largest size. A coupling is the size of eQVzz/h, for the isotope's tabulated quadrupole moment Q (Stone, IAEA, INDC(NDS)-0833, 2021). A site's number counts its element's sites in the structure's order.", "The gradients are those of the magnetic state, whose order, uneven filling of the orbitals or slight distortion can give a site a gradient or an asymmetry that the structure's symmetry forbids. Where it makes a site's atoms differ, the largest is given. An NQR line leaves out the hyperfine field of that order, which would split it.", "The remaining notes are on the crystal's structure and ground state.", "In our tests on oxides, the gap in r²SCAN with a U missed measured ones by 0.5 eV on average, and was about as often too wide as too narrow.", "r²SCAN+U can choose the wrong magnetic order, or give one to a crystal that really has none."], "caution": "The crystal's structure or ground state is in some doubt; see the notes after the results.", "values": {"sites": {"Ba1": {"Vzz_1e21_V_per_m2": 6.19, "asymmetry": 0.12, "isotope": "137Ba", "quadrupole_coupling_size_MHz": 35.3, "highest_NQR_line_MHz": 17.7}, "Ba2": {"Vzz_1e21_V_per_m2": 5.46, "asymmetry": 0.05, "isotope": "137Ba", "quadrupole_coupling_size_MHz": 31.2, "highest_NQR_line_MHz": 15.6}, "Ba3": {"Vzz_1e21_V_per_m2": 20.2, "asymmetry": 0.21, "isotope": "137Ba", "quadrupole_coupling_size_MHz": 115, "highest_NQR_line_MHz": 58.1}, "Ba4": {"Vzz_1e21_V_per_m2": 8.08, "asymmetry": 0.71, "isotope": "137Ba", "quadrupole_coupling_size_MHz": 46.1, "highest_NQR_line_MHz": 24.9}, "Ba5": {"Vzz_1e21_V_per_m2": 13.2, "asymmetry": 0.4, "isotope": "137Ba", "quadrupole_coupling_size_MHz": 75.5, "highest_NQR_line_MHz": 38.8}, "Ba6": {"Vzz_1e21_V_per_m2": 15.7, "asymmetry": 0.37, "isotope": "137Ba", "quadrupole_coupling_size_MHz": 89.5, "highest_NQR_line_MHz": 45.7}, "Mn1": {"Vzz_1e21_V_per_m2": 1.7, "asymmetry": 0.65, "Vzz_axis": "towards a neighbouring O", "isotope": "55Mn", "quadrupole_coupling_size_MHz": 13.5, "highest_NQR_line_MHz": 3.8}, "Mn2": {"Vzz_1e21_V_per_m2": -1.12, "asymmetry": 0.54, "Vzz_axis": "at 32° to its shortest bond (to O)", "isotope": "55Mn", "quadrupole_coupling_size_MHz": 8.97, "highest_NQR_line_MHz": 2.56}, "Mn3": {"Vzz_1e21_V_per_m2": 1.21, "asymmetry": 0.65, "Vzz_axis": "towards a neighbouring O", "isotope": "55Mn", "quadrupole_coupling_size_MHz": 9.64, "highest_NQR_line_MHz": 2.7}, "Mn4": {"Vzz_1e21_V_per_m2": -2.22, "asymmetry": 0.44, "Vzz_axis": "towards a neighbouring O", "isotope": "55Mn", "quadrupole_coupling_size_MHz": 17.7, "highest_NQR_line_MHz": 5.14}, "O1": {"Vzz_1e21_V_per_m2": -5.94, "asymmetry": 0.12, "isotope": "17O", "quadrupole_coupling_size_MHz": 3.68, "highest_NQR_line_MHz": 1.1}, "O2": {"Vzz_1e21_V_per_m2": -8.56, "asymmetry": 0.09, "isotope": "17O", "quadrupole_coupling_size_MHz": 5.3, "highest_NQR_line_MHz": 1.59}, "O3": {"Vzz_1e21_V_per_m2": -9.19, "asymmetry": 0.11, "isotope": "17O", "quadrupole_coupling_size_MHz": 5.69, "highest_NQR_line_MHz": 1.7}, "O4": {"Vzz_1e21_V_per_m2": -9.06, "asymmetry": 0.11, "isotope": "17O", "quadrupole_coupling_size_MHz": 5.61, "highest_NQR_line_MHz": 1.68}, "O5": {"Vzz_1e21_V_per_m2": -5.52, "asymmetry": 0.19, "isotope": "17O", "quadrupole_coupling_size_MHz": 3.42, "highest_NQR_line_MHz": 1.02}, "O6": {"Vzz_1e21_V_per_m2": -6.63, "asymmetry": 0.04, "isotope": "17O", "quadrupole_coupling_size_MHz": 4.1, "highest_NQR_line_MHz": 1.23}, "O7": {"Vzz_1e21_V_per_m2": -6.97, "asymmetry": 0.16, "isotope": "17O", "quadrupole_coupling_size_MHz": 4.32, "highest_NQR_line_MHz": 1.29}, "O8": {"Vzz_1e21_V_per_m2": -5.61, "asymmetry": 0.25, "isotope": "17O", "quadrupole_coupling_size_MHz": 3.47, "highest_NQR_line_MHz": 1.03}, "O9": {"Vzz_1e21_V_per_m2": -6.45, "asymmetry": 0.0, "isotope": "17O", "quadrupole_coupling_size_MHz": 3.99, "highest_NQR_line_MHz": 1.2}, "O10": {"Vzz_1e21_V_per_m2": 9.08, "asymmetry": 0.23, "isotope": "17O", "quadrupole_coupling_size_MHz": 5.62, "highest_NQR_line_MHz": 1.67}, "O11": {"Vzz_1e21_V_per_m2": 7.86, "asymmetry": 0.33, "isotope": "17O", "quadrupole_coupling_size_MHz": 4.87, "highest_NQR_line_MHz": 1.43}, "O12": {"Vzz_1e21_V_per_m2": 9.02, "asymmetry": 0.28, "isotope": "17O", "quadrupole_coupling_size_MHz": 5.59, "highest_NQR_line_MHz": 1.65}, "O13": {"Vzz_1e21_V_per_m2": 9.0, "asymmetry": 0.2, "isotope": "17O", "quadrupole_coupling_size_MHz": 5.57, "highest_NQR_line_MHz": 1.66}, "O14": {"Vzz_1e21_V_per_m2": 7.29, "asymmetry": 0.34, "isotope": "17O", "quadrupole_coupling_size_MHz": 4.51, "highest_NQR_line_MHz": 1.32}, "O15": {"Vzz_1e21_V_per_m2": 7.17, "asymmetry": 0.35, "isotope": "17O", "quadrupole_coupling_size_MHz": 4.44, "highest_NQR_line_MHz": 1.3}}}, "structure": {"cell": {"a": 5.688, "b": 9.361, "c": 9.896, "beta": 90.36}, "sites": [["Ba", "1a", 0, 0, 0], ["Ba", "1a", 0.4824, 0, 0.5004], ["Ba", "1b", 0.4953, 0.5, 0.8334], ["Ba", "1b", 0.9816, 0.5, 0.3304], ["Ba", "2c", 0.4821, 0.2624, 0.1687], ["Ba", "2c", 0.9828, 0.2202, 0.66], ["Mn", "2c", 0.0024, 0.1393, 0.3353], ["Mn", "2c", 0.4884, 0.1383, 0.833], ["Mn", "2c", 0.5044, 0.3591, 0.503], ["Mn", "2c", 0.987, 0.355, 0.9983], ["O", "1a", 0.2203, 0, 0.2588], ["O", "1a", 0.2698, 0, 0.7623], ["O", "1a", 0.4945, 0, 0.9781], ["O", "1a", 0.7032, 0, 0.7597], ["O", "1a", 0.9843, 0, 0.4801], ["O", "1b", 0.2043, 0.5, 0.054], ["O", "1b", 0.4827, 0.5, 0.3624], ["O", "1b", 0.7223, 0.5, 0.5842], ["O", "1b", 0.7691, 0.5, 0.0513], ["O", "2c", 0.2386, 0.2516, 0.9093], ["O", "2c", 0.2397, 0.2669, 0.4316], ["O", "2c", 0.4824, 0.2507, 0.672], ["O", "2c", 0.7378, 0.2512, 0.9085], ["O", "2c", 0.7373, 0.2344, 0.4048], ["O", "2c", 0.9803, 0.2407, 0.1699]], "relaxed_in": "r²SCAN+U (U = 1.7 eV on Mn)", "starting_structure": "a calculated one from the Materials Project"}, "ground_state": {"method": "r²SCAN+U", "program": "dft", "energy_above_hull_meV_per_atom": 0, "magnetic_order": "antiferromagnetic"}, "notes_on_the_results": {"notes": ["By Löwdin's projections, Mn1's d orbitals hold 5.11 electrons, and dxy + dx²−y² − (dxz + dyz)/2 − dz² is −0.29, with z along the axis of Vzz; Mn3's d orbitals hold 5.11 electrons, and dxy + dx²−y² − (dxz + dyz)/2 − dz² is +0.15, with z along the axis of Vzz; Mn4's d orbitals hold 5.11 electrons, and dxy + dx²−y² − (dxz + dyz)/2 − dz² is −0.36, with z along the axis of Vzz. These counts move charge from anions to cations, so they compare only between sites with like neighbours, and to about 0.03 electron. A positive imbalance makes Vzz more positive, but uneven p orbitals, which aren't counted, often outweigh it.", "The remaining notes are on the crystal's structure and ground state.", "The electrons with a U may settle in several states, and this is the lowest that a search found in this cell."]}, "run_times": {"this_property": ["r²SCAN+U single point with electric field gradients (37 atoms, 96 k-points, spin-polarised): 3.4 min on 16 vCPUs (AMD EPYC).", "r²SCAN+U single point (37 atoms, 96 k-points, spin-polarised): 5.0 min on 16 vCPUs (AMD EPYC).", "Together these used 2.2 vCPU-hours."]}}